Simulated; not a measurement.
{"formula": "Na4Fe2(PO4)3", "space_group": "R-3c", "property": "magnetic ordering temperature, exchange couplings and magnons", "method": {"name": "r²SCAN+U (U = 2.5 eV on Fe) fit to collinear orders' energies, with a classical Monte Carlo", "program": "The DFT code and UppASD 6.0.2", "known_error": "On oxides and fluorides with a U it was mostly too low, and came within a quarter of the measured ordering temperature for 7 of 9 in our first test but only 1 of 11 in a second, where it gave 0.1 to 2 times the measured one, and it was far too high for a ferromagnetic iodide."}, "notes": ["The couplings are from the energies of collinear orders, with the relaxed crystal held. 11 runs were made, in cells of up to 84 atoms. The k-meshes have 24 to 50 points.", "The magnons are from linear spin-wave theory without anisotropy.", "The Curie–Weiss temperature is much rougher than an ordering temperature, and can have the wrong sign where couplings compete.", "A coupling's neighbours are the number of such pairs that an atom of its first site has, on average.", "With the same couplings, quantum spins S would have mean-field and Curie–Weiss temperatures (S + 1)/S times as large as these classical ones.", "With a U the couplings and magnons may still be too strong. Classical spins order too low, which can hide that in the temperature.", "The remaining notes are on the crystal's structure and ground state.", "In our tests on oxides, the gap in r²SCAN with a U missed measured ones by 0.5 eV on average, and was about as often too wide as too narrow.", "r²SCAN+U can choose the wrong magnetic order, or give one to a crystal that really has none."], "structure": {"cell": {"a": 8.972, "c": 21.062}, "sites": [["Na", "6b", 0, 0, 0], ["Na", "18e", 0.3647, 0, 0.25], ["Fe", "12c", 0, 0, 0.1489], ["P", "18e", 0.7011, 0, 0.25], ["O", "36f", 0.0101, 0.2061, 0.6903], ["O", "36f", 0.016, 0.1873, 0.4172]], "relaxed_in": "r²SCAN+U (U = 2.5 eV on Fe)", "starting_structure": "a measured one from the Crystallography Open Database"}, "values": {"neel_temperature_K": 46, "mean_field_temperature_K": 199, "curie_weiss_temperature_K": 132, "model_keeps_the_order": true, "magnon_bandwidth_meV": 42, "fastest_magnon_speed_km_per_s": 2.1, "mean_spins_with_what_they_induce_μB": {"Fe": 4.5}, "chief_couplings": [{"pair": "Fe–Fe", "distance_Å": 4.26, "neighbours": 1, "spins": "parallel", "J_meV": 42.7}, {"pair": "Fe–Fe", "distance_Å": 6.26, "neighbours": 6, "spins": "opposed", "J_meV": -1.4}]}, "ground_state": {"method": "r²SCAN+U", "program": "dft", "energy_above_hull_meV_per_atom": 14, "magnetic_order": "antiferromagnetic"}, "notes_on_the_results": {"notes": ["They are fitted to E = −Σ J e·e over pairs of unit vectors, so a positive J favours parallel spins. There are 5 couplings, out to 6.3 Å, which take in those of longer bonds. Of the couplings, 3 are too small to tell from none, and taken as none. The fit misses the energies by 0.38 meV per spin, where those energies span 52 meV per spin.", "All of one atom's couplings add up to: Fe +51.3 meV. In such a sum each counts as positive where it favours this order. In the model, parallel spins lie 8.6 meV per spin above this order, with the structure held.", "In the model this order is stable against every small turn, so no spiral, canting or other order lies lower."]}, "run_times": {"this_property": ["r²SCAN+U single point, 11 runs (spin-polarised): from 19 s (42 atoms, 50 k-points) to 56 s (84 atoms, 24 k-points) on 16 vCPUs (AMD EPYC), summing to 6.4 min.", "UppASD, classical Heisenberg Monte Carlo temperature scan with the model's ground state and spin waves (4 spins and 14 couplings per cell, supercells of some thousands of spins): 23 s on 16 vCPUs (Intel Xeon).", "Together these used 1.8 vCPU-hours."]}}